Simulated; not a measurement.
{"material": "amorphous Ge₃₆Te₃₉S₂₅", "family": "selector and phase-change alloys", "design": {"base": "Te", "second": "Ge", "second_percent": 36, "third": "S", "third_percent": 25, "fourth": null, "fourth_percent": 0}, "nominal_atomic_percent": {"Ge": 36.0, "S": 25.0, "Te": 39.0}, "method": "One cell of this glass, which learned potentials quenched from the melt and DFT then relaxed. One cell's values scatter about the glass's. The melts were cooled under a load, which was chosen to bring six trial glasses near their measured densities. So fast a quench leaves more disorder than a real glass has, and the composition may really crystallise or unmix. VASP then calculated the cells in r²SCAN+rVV10 at one k-point, without spin. A cell counts as relaxed if no force is over 0.15 eV/Å. A learned potential proposes how the ions follow a strain or a field, and directions in which it slides are pinned. That can leave one cell's modulus a fifth too high. The moduli are Voigt's averages, an upper bound. Neighbours are counted within 0.4 Å of the sum of their covalent radii but not across four-membered rings, and their means are over the atoms. The mean bond length averages each kind of bond's median. The formation energy is from the elements' crystals and molecules, whose runs had their own cutoff and k-meshes, with no correction. The electrons' responses are plain r²SCAN's. The spectrum is of independent electrons on a finer mesh, with the empty bands raised by HSE06's shift. Tauc's line is fitted where α is 100,000 to 400,000 per cm. The index is at 1550 nm, from that spectrum alone. The index leaves out the defects' absorption, below the Tauc gap or under 0.25 eV in r²SCAN. A nearly gapless cell's index can be a fifth from the others'.", "check_against_measurements": {"summary": "Against measurements on chalcogenide films and glasses, this method's mean error, and its root-mean-square error in a change, were: density 3% low and 4% (32 cases, and 1 with no value); Young's modulus 14% low and 20% (32 cases); index 7% high and 11% (18 cases); dielectric constant κ 4% high and 24% (8 cases, and 2 with no value); Tauc gap 22% low and 29% (27 cases). Over amorphous materials of all sorts, they were 1% high and 2% for 50 bond lengths, and 1% high and 13% for 53 coordination numbers. Between like materials the Tauc gap did no better than predicting no change. There were too few cases to judge dielectric constant κ. No formation energy or thermal conductivity was compared.", "properties": {"density": {"bar": "met", "least_change_taken_as_resolved": "10%"}, "Young's modulus": {"bar": "missed, with an error in a change of 20%, against a bar of 13% and 44% for predicting no change", "least_change_taken_as_resolved": "22%"}, "refractive index": {"bar": "missed, with an error in a change of 11%, against a bar of 3.5% and 22% for predicting no change", "least_change_taken_as_resolved": "13%"}, "mean bond length": {"bar": "missed, with an error in a change of 2.7% among films, against a bar of 2% and 22% for predicting no change", "least_change_taken_as_resolved": "4%"}, "mean coordination number": {"bar": "missed, with an error in a change of 13% (15% among films), against a bar of 10% and 69% for predicting no change", "least_change_taken_as_resolved": "17%"}}, "failed": {"Tauc gap, between like materials": "an error in a change of 29%, against a bar of 9% and 24% for predicting no change"}}, "atoms_in_the_cell": {"Ge": 36, "S": 25, "Te": 39}, "density_g_per_cm3": 4.553, "youngs_modulus_gpa": 24.476, "mean_coordination": 2.74, "mean_bond_length_angstrom": 2.499, "formation_energy_ev_per_atom": -0.076, "bulk_modulus_gpa": 16.628, "shear_modulus_gpa": 9.754, "failures": [], "structure_from_the_learned_potential": {"cubic_cell_side_angstrom": 14.383, "positions_angstrom": {"Ge": [[9.034, 8.966, 4.909], [2.992, 9.892, 12.247], [11.569, 10.783, 7.104], [0.604, 11.592, 7.329], [5.69, 10.898, 0.472], [5.345, 7.402, 12.683], [9.653, 2.507, 9.752], [13.365, 8.238, 1.667], [4.698, 5.447, 8.974], [9.725, 13.165, 8.358], [11.166, 3.193, 6.115], [10.95, 10.317, 13.828], [7.089, 0.003, 10.109], [3.43, 11.751, 4.964], [1.04, 2.264, 12.857], [11.704, 6.053, 8.746], [4.314, 0.462, 3.428], [12.004, 5.096, 2.657], [6.175, 9.795, 2.698], [4.888, 2.522, 10.914], [5.446, 8.902, 6.192], [10.01, 1.433, 2.807], [9.19, 10.97, 9.493], [6.315, 1.89, 2.99], [13.976, 5.144, 14.302], [9.409, 10.414, 1.388], [4.357, 1.797, 13.273], [14.003, 5.113, 5.426], [7.187, 2.11, 0.678], [6.542, 11.127, 11.421], [3.002, 4.63, 6.171], [14.016, 8.334, 6.765], [2.027, 0.702, 6.247], [8.845, 6.377, 8.068], [12.75, 3.866, 11.353], [12.132, 12.611, 1.856]], "S": [[13.293, 1.859, 12.246], [13.956, 5.581, 12.131], [1.459, 9.557, 7.084], [10.474, 12.563, 6.309], [11.893, 4.599, 0.5], [7.879, 1.884, 10.986], [11.809, 7.281, 3.006], [7.707, 14.047, 7.987], [12.699, 8.897, 14.03], [7.037, 10.381, 9.357], [12.502, 9.505, 5.577], [12.919, 3.993, 9.188], [1.002, 3.483, 0.369], [11.939, 5.443, 6.216], [0.541, 6.715, 1.125], [13.545, 7.52, 8.744], [6.025, 0.501, 14.045], [10.024, 9.452, 8.006], [4.917, 0.319, 10.041], [11.055, 10.919, 2.891], [0.922, 3.886, 6.721], [0.527, 7.099, 5.084], [13.075, 11.566, 8.554], [13.81, 4.047, 3.473], [7.954, 12.9, 11.575]], "Te": [[6.841, 4.448, 14.044], [2.964, 5.739, 10.935], [7.883, 12.425, 1.088], [2.181, 2.998, 10.586], [8.834, 3.622, 7.48], [2.564, 12.504, 8.749], [0.78, 12.931, 5.074], [4.255, 12.173, 12.138], [10.353, 6.958, 11.328], [3.472, 4.668, 3.582], [4.502, 3.152, 7.708], [7.166, 10.962, 4.863], [10.915, 9.888, 11.226], [9.661, 1.565, 0.281], [0.552, 9.875, 2.967], [4.263, 8.44, 3.82], [11.338, 12.902, 13.799], [1.921, 1.458, 3.581], [4.62, 14.126, 5.928], [10.199, 4.113, 11.83], [0.885, 14.281, 9.874], [11.353, 0.559, 9.348], [7.31, 9.335, 13.136], [8.347, 8.182, 2.28], [4.166, 4.119, 0.2], [12.319, 0.403, 3.296], [3.458, 8.562, 0.0], [3.474, 6.963, 7.224], [8.099, 0.584, 4.346], [7.012, 6.033, 10.011], [9.871, 3.96, 3.731], [4.276, 8.572, 10.445], [2.314, 0.309, 13.927], [0.219, 11.969, 1.301], [3.931, 12.482, 2.382], [14.253, 12.554, 11.966], [6.133, 4.283, 4.011], [0.608, 10.112, 11.193], [7.366, 6.985, 5.796]]}}, "structure_relaxed_by_dft": {"cubic_cell_side_angstrom": 14.52, "positions_angstrom": {"Ge": [[9.027, 9.233, 5.161], [3.034, 10.077, 12.471], [11.706, 10.825, 7.2], [0.579, 11.679, 7.391], [5.819, 11.115, 0.535], [5.352, 7.518, 12.905], [9.754, 2.524, 9.76], [13.491, 8.189, 1.622], [4.729, 5.525, 9.117], [9.839, 13.262, 8.396], [11.323, 3.232, 6.227], [11.019, 10.314, 14.022], [7.178, 14.497, 10.146], [3.522, 11.96, 5.13], [1.056, 2.216, 12.893], [11.85, 6.063, 8.772], [4.236, 0.583, 3.456], [12.177, 5.068, 2.684], [6.189, 10.083, 2.876], [4.952, 2.536, 11.005], [5.43, 9.114, 6.369], [10.104, 1.423, 2.815], [9.321, 11.114, 9.659], [6.3, 2.0, 2.963], [14.092, 5.071, 14.401], [9.567, 10.529, 1.544], [4.397, 1.76, 13.327], [14.193, 5.16, 5.463], [7.226, 2.137, 0.658], [6.664, 11.243, 11.593], [3.082, 4.733, 6.236], [14.177, 8.387, 6.845], [1.716, 0.72, 6.024], [8.893, 6.594, 8.324], [12.878, 3.813, 11.36], [12.341, 12.7, 1.86]], "S": [[13.442, 1.809, 12.267], [14.039, 5.52, 12.224], [1.451, 9.633, 7.234], [10.577, 12.583, 6.36], [12.025, 4.528, 0.531], [8.04, 1.832, 11.033], [11.964, 7.258, 3.016], [7.794, 14.106, 8.028], [12.753, 8.854, 14.14], [7.18, 10.422, 9.549], [12.623, 9.528, 5.662], [13.126, 3.962, 9.199], [0.978, 3.389, 0.291], [12.13, 5.497, 6.255], [0.545, 6.7, 1.002], [13.664, 7.587, 8.812], [6.098, 0.506, 14.118], [10.163, 9.551, 8.189], [5.01, 0.328, 10.066], [11.269, 11.051, 2.976], [0.993, 3.965, 6.782], [0.573, 7.165, 5.158], [13.198, 11.63, 8.653], [14.02, 4.073, 3.503], [8.087, 13.034, 11.642]], "Te": [[6.874, 4.464, 14.114], [2.924, 5.809, 11.03], [8.06, 12.546, 1.175], [2.247, 3.031, 10.645], [8.965, 3.764, 7.559], [2.532, 12.641, 8.788], [0.689, 12.869, 5.079], [4.35, 12.318, 12.18], [10.461, 7.095, 11.369], [3.501, 4.661, 3.68], [4.622, 3.277, 7.756], [7.102, 11.237, 5.08], [11.039, 9.917, 11.38], [9.722, 1.578, 0.296], [0.492, 9.835, 2.952], [4.229, 8.715, 3.981], [11.47, 12.925, 13.945], [1.717, 1.247, 3.295], [4.435, 0.011, 6.004], [10.323, 4.102, 11.822], [0.868, 14.472, 9.863], [11.484, 0.615, 9.207], [7.402, 9.434, 13.328], [8.404, 8.396, 2.549], [4.225, 4.03, 0.19], [12.482, 0.432, 3.241], [3.519, 8.724, 0.089], [3.548, 7.055, 7.347], [8.115, 0.643, 4.306], [7.007, 6.077, 10.209], [10.038, 3.94, 3.776], [4.295, 8.686, 10.656], [2.345, 0.217, 13.901], [0.228, 11.875, 1.222], [4.114, 12.637, 2.561], [14.199, 12.798, 11.966], [6.217, 4.437, 3.923], [0.645, 10.35, 11.41], [7.386, 7.188, 6.024]]}}, "run_times": ["melt and quench on a learned NEP in LAMMPS, and an anneal on PET-MAD-S 1.6, 6 runs (100 atoms): 793 to 1,408 s each on 4 vCPUs (AMD EPYC).", "r²SCAN+rVV10 relaxation in VASP, 6 runs (100 atoms): 417 to 1,208 s each on 16 vCPUs (AMD EPYC, Intel Xeon).", "r²SCAN response to a field in VASP, 4 runs (100 atoms): 1,282 to 2,529 s each on 16 vCPUs (AMD EPYC, Intel Xeon).", "r²SCAN+rVV10 force constants in VASP, 4 runs (100 atoms): 491 to 1,435 s each on 16 vCPUs (AMD EPYC, Intel Xeon).", "r²SCAN+rVV10 elastic constants in VASP, 6 runs (100 atoms): 527 to 1,239 s each on 16 vCPUs (AMD EPYC, Intel Xeon).", "HSE06 levels in VASP, 4 runs (100 atoms): 141 to 199 s each on 16 vCPUs (AMD EPYC, Intel Xeon).", "r²SCAN optical spectrum in VASP, 4 runs (100 atoms): 465 to 696 s each on 16 vCPUs (AMD EPYC, Intel Xeon)."]}